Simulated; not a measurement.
{"formula": "Y5Fe2Se2", "space_group": "Cmcm", "property": "electric field gradients and quadrupole couplings", "method": {"name": "r²SCAN", "program": "dft", "known_error": "In our tests on 74 crystals, none a known magnet or with a U, 83 quadrupole couplings lay typically 10% from the measured ones, but small ones can be far off, and in four salts with nearly degenerate d orbitals Fe's Mössbauer splittings were mostly 1.6 to 3 times too large."}, "notes": ["The gradients are for atoms at rest. Vzz is the tensor's principal value of largest size. A site's number counts its element's sites in the structure's order.", "The remaining notes are on the crystal's structure and ground state.", "r²SCAN can give a metal moments that are too large, or that the real one lacks, and can choose the wrong order."], "caution": "Some of these results are doubtful; see the notes after them.", "structure": {"cell": {"a": 3.877, "b": 14.76, "c": 14.721}, "sites": [["Y", "4c", 0, 0.1045, 0.25], ["Y", "8f", 0, 0.25, 0.6163], ["Y", "8f", 0, 0.4603, 0.1143], ["Fe", "4c", 0, 0.3176, 0.25], ["Fe", "4c", 0, 0.904, 0.25], ["Se", "8f", 0, 0.1163, 0.0386]], "relaxed_in": "r²SCAN", "starting_structure": "a guess, made by putting other elements into another crystal's structure, and relaxing or resizing it with learned potentials"}, "values": {"sites": {"Y1": {"Vzz_1e21_V_per_m2": 8.06, "asymmetry": 0.8}, "Y2": {"Vzz_1e21_V_per_m2": 4.47, "asymmetry": 0.94}, "Y3": {"Vzz_1e21_V_per_m2": 4.12, "asymmetry": 0.2}, "Fe1": {"Vzz_1e21_V_per_m2": 3.85, "asymmetry": 0.12, "Vzz_axis": "along c"}, "Fe2": {"Vzz_1e21_V_per_m2": 2.35, "asymmetry": 1.0}, "Se": {"Vzz_1e21_V_per_m2": 3.51, "asymmetry": 0.29}}}, "ground_state": {"method": "r²SCAN", "program": "dft", "energy_above_hull_meV_per_atom": 74, "magnetic_order": "antiferromagnetic"}, "notes_on_the_results": {"notes": ["By Löwdin's projections, Fe1's d orbitals hold 6.80 electrons, and dxy + dx²−y² − (dxz + dyz)/2 − dz² is +0.12, with z along the axis of Vzz; Fe2's d orbitals hold 6.80 electrons, and dxy + dx²−y² − (dxz + dyz)/2 − dz² is +0.08, with z along the axis of Vzz. These counts move charge from anions to cations, so they compare only between sites with like neighbours, and to about 0.03 electron. A positive imbalance makes Vzz more positive, but uneven p orbitals, which aren't counted, often outweigh it.", "At Y1, Y2, Y3 and Se, a coarser mesh of k-points may change the gradient by up to a quarter, or by 0.04 × 10²¹ V/m² where it is small.", "The gradients are those of the magnetic state, whose order, uneven filling of the orbitals or slight distortion can give a site a gradient or an asymmetry that the structure's symmetry forbids. Where it makes a site's atoms differ, the largest is given. Vzz runs from +3.89 to +4.47 at Y2, from +3.76 to +4.12 at Y3 and from +3.35 to +3.51 at Se.", "Where the asymmetry is near 1, Vzz's sign and axis say little.", "The remaining notes are on the crystal's structure and ground state.", "In its magnetic order, a distortion shifts atoms by up to 0.02 Å, which is averaged out in the structure that is given."]}, "run_times": {"this_property": ["r²SCAN single point with electric field gradients (36 atoms, 180 k-points, spin-polarised): 11 min on 16 vCPUs (AMD EPYC).", "r²SCAN single point with electric field gradients (36 atoms, 96 k-points, spin-polarised): 3.3 min on 32 vCPUs (AMD EPYC).", "r²SCAN single point, with its SCF unconverged (36 atoms, 160 k-points, spin-polarised): 20 min on 16 vCPUs (AMD EPYC).", "r²SCAN single point (36 atoms, 160 k-points, spin-polarised): 22 min on 32 vCPUs (Intel Xeon).", "Together these used 21 vCPU-hours."]}}